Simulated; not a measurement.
{"formula": "LaRhGa2", "space_group": "P2_1/m", "property": "Bader charges", "method": {"name": "r²SCAN, with Bader's analysis of the density", "program": "our DFT code", "known_error": "In our tests on over 100 crystals, our DFT code's and VASP's mean charges of an element differed by 0.01 e in the median, and by about 0.3 e at most, in perchlorates, where our DFT code's match a calculation with all the electrons."}, "notes": ["A Bader charge is not an oxidation state: in a salt it's usually smaller, and in an alloy it also counts how the atoms share the space.", "Our own script averages the atoms' charges, and gives any maximum of the density on a bond between two like atoms of a non-metal or metalloid to those atoms.", "Electrons between the atoms, as in an electride, count as an atom's unless the density has a maximum there."], "structure": {"cell": {"a": 4.249, "b": 7.319, "c": 5.573, "beta": 112}, "sites": [["La", "2e", 0.0601, 0.25, 0.1237], ["Rh", "2e", 0.796, 0.25, 0.5845], ["Ga", "4f", 0.3426, 0.054, 0.6802]], "relaxed_in": "r²SCAN", "starting_structure": "a calculated one from the Alexandria database"}, "values": {"mean_charges_e": {"La": 1.42, "Rh": -1.19, "Ga": -0.11}, "mean_basin_volumes_Å3": {"La": 22.1, "Rh": 21.1, "Ga": 18.5}}, "ground_state": {"method": "r²SCAN", "program": "our DFT code", "energy_above_hull_meV_per_atom": 55, "magnetic_order": "none"}, "notes_on_the_results": {"notes": ["The remaining notes are on the crystal's structure and ground state.", "The crystal's structure is within 0.1 Å of space group Cmcm."]}, "run_times": {"this_property": ["Our DFT code, r²SCAN single point with Bader charges (8 atoms, 560 k-points): 11 s on 16 vCPUs (AMD EPYC)."]}}